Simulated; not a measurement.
{"formula": "La4RhPd2", "space_group": "Cm", "property": "orbital make-up of the electronic states", "method": {"name": "r²SCAN, with Löwdin's projections of the states", "program": "our DFT code", "known_error": "In our tests on 61 crystals, our DFT code and VASP agreed within 0.05 eV on a centre and 1 point on a share nine times in ten, but another choice of orbitals often changes a share by 10 to 60% of itself, and typically moves a centre by 0.1 eV, or by 0.3 for an early metal's d and 0.7 for a metal's p."}, "notes": ["Our DFT code projects the states on free atoms' orbitals, made orthogonal by Löwdin's method, and our own script averages over energy, so counts and shares are approximate.", "A shell's centre is the mean energy of the middle 80% of its filled states, over all its element's atoms, and its marks are the means around their 10% and 90% points. Its count includes its share of the bonds, so a formally empty shell has one too.", "Energies are from the Fermi level, and states are counted down to −12 eV, or −17 for La 5d. A shell may have gaps between its marks, so its centre is a mean and needn't be a level. Weight in a distant band can pull a mark far out, and the centre too.", "Densities of states are of both spins, and are converged to about 5%, except beside narrow peaks and in dips. Those at the Fermi level are averaged over about 0.1 eV, so beside a steep edge they take in its tail.", "The rest of the states lies in shells that aren't named, such as most elements' outer s, or in no orbital, as between the atoms. Most metals' empty p shells aren't projected on, so their neighbours' counts and shares take in part of that weight.", "The d shell of La is wide enough to take in part of the neighbours' states, so its weight in the filled states and at the Fermi level can be too high.", "The f shell of La is empty in the free atom, so its count is mixed in from other states, and its weight in the filled states and at the Fermi level depends much on the projection."], "values": {"filled_shells": {"La 5d": {"electrons_per_atom": 2.1, "centre_eV": -1.94, "lower_mark_eV": -3.9, "upper_mark_eV": -0.2}, "La 4f": {"electrons_per_atom": 0.2, "centre_eV": -2.12, "lower_mark_eV": -3.8, "upper_mark_eV": -0.2}, "Rh 4d": {"electrons_per_atom": 8.3, "centre_eV": -2.5, "lower_mark_eV": -3.3, "upper_mark_eV": -1.8}, "Pd 4d": {"electrons_per_atom": 9.2, "centre_eV": -3.53, "lower_mark_eV": -4.1, "upper_mark_eV": -2.7}}, "states_at_the_fermi_level_per_eV_per_atom": 0.74, "mean_states_per_eV_per_atom_in_ranges_from_the_fermi_level": {"−1.5 to 0 eV": 0.55, "−0.3 to 0 eV": 0.72, "0 to 0.3 eV": 0.84, "0 to 1.5 eV": 1.22}, "shares_at_the_fermi_level_percent": {"La 5d": 69, "La 4f": 6, "Rh 4d": 4, "Pd 4d": 3, "the rest": 18}, "states_at_the_fermi_level_per_eV_per_atom_of_its_element": {"La 5d": 0.89, "La 4f": 0.081, "Rh 4d": 0.21, "Pd 4d": 0.09}}, "structure": {"cell": {"a": 11.631, "b": 9.256, "c": 7.755, "beta": 109.83}, "sites": [["La", "2a", 0, 0, 0], ["La", "2a", 0.0068, 0, 0.5106], ["La", "2a", 0.498, 0, 1.0028], ["La", "2a", 0.508, 0, 0.5107], ["La", "4b", 0.2372, 0.243, 0.8764], ["La", "4b", 0.2442, 0.2329, 0.3728], ["Rh", "2a", 0.2705, 0, 0.6406], ["Rh", "2a", 0.2751, 0, 0.1412], ["Pd", "2a", 0.7799, 0, 0.6295], ["Pd", "2a", 0.7767, 0, 0.1585], ["Pd", "4b", 0.4611, 0.2486, 0.7348]], "relaxed_in": "r²SCAN", "starting_structure": "a calculated one from the Alexandria database"}, "ground_state": {"method": "r²SCAN", "program": "our DFT code", "energy_above_hull_meV_per_atom": 51, "magnetic_order": "none"}, "notes_on_the_results": {"notes": ["Within 1.5 eV of the Fermi level the density of states, per eV and atom and averaged over about 0.1 eV, is highest (1.84) at the upper end of that range. Within 1.5 eV of the Fermi level it is lowest (0.38) at −1.25 eV."]}, "run_times": {"this_property": ["Our DFT code, r²SCAN single point with density of states (14 atoms, 5×5×5 k-mesh, 900-point k-mesh for the density of states): 2.6 min on 16 vCPUs (AMD EPYC)."]}}